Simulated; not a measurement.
{"subject": "3C-SiC with Te on 0.926% of the Si sites (4.5×10²⁰ cm⁻³)", "series": ["Dopants on 0.926% of the Si sites of 3C-SiC (4.5×10²⁰ cm⁻³)", "Te on Si in 3C-SiC"], "host": {"name": "3C-SiC", "space_group": "F-43m", "conventional_vectors_ang": {"a": [4.357, 0.0, 0.0], "b": [0.0, 0.0, 4.357], "c": [0.0, -4.357, 0.0]}, "about": "Its lattice was relaxed beforehand in our DFT code, with r²SCAN.", "conduction_edge_at": "X", "valence_edge_at": "Γ"}, "cell": {"about": "One neutral dopant in a periodic cell with the undoped lattice, so the dopants form an ordered array, all of them substitutional, with no pairs, clusters or compensating defects. It doesn't show whether so much can be dissolved, or how much of it would be active in a real sample. In particular, one neutral dopant can't form a negative DX centre by taking another's electron.", "formula": "Si107C108Te", "nearest_dopants_apart_ang": 13.1, "vectors_ang": [[13.07, 0.0, 0.0], [0.0, 13.07, 0.0], [0.0, 0.0, 13.07]]}, "structure": {"method": "r²SCAN in VASP 6.6.1 (our patched build), on a k-mesh of 3×3×3, through Γ, with our own optimiser. PBEsol first relaxed 6 starts with no symmetry in a cell of 64 atoms: the dopant on its site, with its neighbours moved out or in, with a bond broken in either of two ways, and shaken. r²SCAN then relaxed the lowest few there, each with the symmetry that it nearly had, and the best once more with no symmetry and a bond stretched. The lowest, and up to three others that might be lower at this concentration, were then relaxed in this cell. A form with less symmetry is taken only if it's lower by about 0.03 eV. In r²SCAN, a dopant whose valence differs from the replaced atom's began with a moment, and unless one is given lost it, or was lower without it. A hybrid's own relaxation, which wasn't run, might trap a carrier that this leaves free.", "known_error": "The search can miss a lower form for a dopant with two or more spare electrons. ", "site": "Si site, beside 4 C", "point_group": "-43m", "keeps_the_site's_symmetry": true, "dopant's_move_ang": 0.0, "bonds_ang": ["C 2.051", "C 2.051", "C 2.051", "C 2.051"], "the_replaced_atom's_bonds_ang": ["C 1.887", "C 1.887", "C 1.887", "C 1.887"], "atoms_near_the_dopant_ang": ["Te 0.000 0.000 0.000", "C 1.184 -1.184 -1.184", "C 1.184 1.184 1.184", "C -1.184 -1.184 1.184", "C -1.184 1.184 -1.184", "Si -0.019 2.231 2.231", "Si 0.019 2.231 -2.231", "Si 0.019 -2.231 2.231", "Si -0.019 -2.231 -2.231", "Si 2.231 -0.019 2.231", "Si 2.231 0.019 -2.231", "Si 2.231 2.231 -0.019", "Si 2.231 -2.231 0.019", "Si -2.231 0.019 2.231", "Si -2.231 -0.019 -2.231", "Si -2.231 2.231 0.019", "Si -2.231 -2.231 -0.019", "C 1.090 -1.090 3.271", "C 1.090 1.090 -3.271", "C 1.090 3.271 -1.090", "C 1.090 -3.271 1.090", "C 3.271 -1.090 1.090", "C 3.271 1.090 -1.090", "C -3.271 -1.090 -1.090", "C -3.271 1.090 1.090", "C -1.090 -1.090 -3.271", "C -1.090 1.090 3.271", "C -1.090 3.271 1.090", "C -1.090 -3.271 -1.090"]}, "lattice_strain": {"method": "r²SCAN in VASP 6.6.1 (our patched build): the doped cell's stress, less the undoped cell's and corrected for the plane waves' cutoff and the forces left on its atoms, over the host's stiffness. This is the strain that would free the cell, to first order, averaged over the dopant's orientations. It includes the free carriers' own effect. The bands below are at the undoped lattice, and the gap's further change is the undoped host's under this strain, in r²SCAN.", "known_error": "Against measured lattices, for 17 dopants in Si, Ge, diamond, GaAs, GaSb and two oxides, the median error in the strain over the dopants' density was 0.25 Å³, or 9%, with every sign right, which passed our check. In those oxides, Nb's in SrTiO₃ was 1% too large, and Sn's in In₂O₃ 37% too small. It has no layered host.", "mean_linear_strain_percent": 0.117, "linear_strain_over_the_dopants'_density_ang3": 2.61, "gap's_further_change_eV": 0.002}, "bands": {"method": "Each method is a self-consistent run in VASP 6.6.1 (our patched build) on the structure above, with a Gaussian smearing of 0.08 eV and no spin–orbit coupling. Our own script unfolds its orbitals by projecting them on the host's Bloch states. A doped cell's band edge is where most of the weight of the host's edge state has gone, so the dopant's own states may lie in the gap beyond it. Where the dopant splits degenerate states, an edge or valley is the mean of those that fold onto one k-point of the cell. Changes are from the same cell with no dopant, and an edge's own shift is against the mean potential at the cores of the host's atoms beyond the dopant's neighbours. A share on an atom is that of the weight within all the atoms' spheres. Carriers count as free where over half of their orbital (or 35%, if that gives a whole number of them) lies on the host's few states nearest the edge, or nearly all on its nearest dozen, and the edge itself holds some. Two filled orbitals that share one such state evenly count as one. The plane waves reach 430 eV, with the PAW files C_GW, Si_GW and Te_GW. The undoped host's Fermi surface for that many carriers comes from fine k-meshes of its primitive cell, in the same method, at 0 K, and gives the rigid bands' values. The unfolded band's shift and slope at one pair of k-points then give the values with the dopant, and those with the same carriers in a uniform background in its place. Those points lie away from the array's Bragg planes, on HSE06's surface for the nearest of 0.5, 1, 2 or 3 carriers in the cell. An ordered array also slows an orbital just by mixing in the host's states that it folds nearby, as a random alloy wouldn't. So the slope is divided by that which the same mixture of up to 14 of the nearest would have in the rigid bands. The Fermi level and the edges keep the array's repulsion between those states, except among nearly level ones, whose mean is taken. The optical mass is ne²/ε₀ωp², with ωp unscreened, so a measured plasma edge lies lower by about √ε∞. It has no enhancement by phonons. None of these functionals has the carriers' dynamical screening, which narrows a real doped crystal's gap, and only the hybrid has part of their exchange.", "known_error": "The masses missed our check against measured plasma energies: for 10 pairs of host and dopant, HSE06's median error was 32%, and the meta-GGAs' 19 to 34%. In HSE06, Mo in In₂O₃ got no mass, and counts as a miss. P in Ge was within 1%, Sn in In₂O₃ about 10% too light, C in GaAs 45% too heavy, and Nb in SrTiO₃ 65% too light. Two labs' masses for Al in ZnO themselves differ by a factor of 1.8. The rise of the absorption edge, or of the Fermi level over the valence edge, missed our check: for 10 donors in oxides and GaN, HSE06's was always above the measured one, by a median of 0.24 eV, or 82%, and the meta-GGAs' by 0.23 to 0.29 eV. It had the right order in 39 of the 41 pairs of one lab's samples that differ by over 0.05 eV. The gap's narrowing by carriers missed our check: for Si in β-Ga₂O₃ and Zn in GaAs, HSE06 gave only about 12% of that inferred from measurements, and the meta-GGAs about 5%. In our tests on F in ZnO and Al in Si, a cutoff of 620 eV with finer grids moved the meta-GGAs' change of gap, Fermi level and mass by at most 1%. For Al in 54 atoms of Si, a finer k-mesh moved HSE06's by 3%, 1% and under 1%. The array's shape matters. For 147 dopants in two shapes of cell, scaled to one concentration, r²SCAN's change of gap differed by a median of 0.012 eV (28% of it), and for one in ten by over 0.04 eV, or more than its own size. Between two shapes of cell, for 120 donors and acceptors in r²SCAN, the dopant's effect on the Fermi level differed by a median of 0.006 eV (2% of its depth), and for one in ten by over 0.04 eV (9%). Its effect on the mass differed by under 4% of the mass for nine in ten.", "r²SCAN, a meta-GGA": {"k_mesh": "4×4×4, shifted off Γ", "spin": "It was run without spin.", "outcome": "Each dopant gives 2 free electrons to the host's conduction band, or 9.0×10²⁰ cm⁻³.", "undoped_gap_eV": 1.72, "gap_change_eV": -0.064, "conduction_edge": {"shift_eV": -0.09, "weight_kept_percent": 98, "on_the_dopant_percent": 6.1}, "valence_edge": {"shift_eV": -0.026, "weight_kept_percent": 99, "on_the_dopant_percent": 0.1}, "free_electrons": {"with_the_dopant": {"fermi_level_above_the_conduction_edge_eV": 0.437, "fermi_level_above_the_valence_edge_eV": 2.093, "optical_mass_in_electron_masses": 0.36, "unscreened_plasma_energy_eV": 1.85}, "undoped_in_a_uniform_background": {"gap_change_eV": -0.008, "fermi_level_above_the_conduction_edge_eV": 0.468, "optical_mass_in_electron_masses": 0.348, "unscreened_plasma_energy_eV": 1.88}, "undoped_with_rigid_bands": {"fermi_level_above_the_conduction_edge_eV": 0.468, "optical_mass_in_electron_masses": 0.349, "unscreened_plasma_energy_eV": 1.88, "states_at_the_fermi_level_per_eV_cm3": 3.1e+21}, "rigid_bands'_change_with_spin_orbit_coupling": {"fermi_level's_depth_eV": 0.0, "optical_mass_percent": 0}}, "band_at_the_fermi_surface": {"slope_over_the_undoped_band's": 0.97, "with_only_the_seven_nearest_put_down_to_the_array": 0.96, "with_the_array's_own_slowing": 0.89, "weight_kept_percent": 85, "on_the_dopant_percent": 9.3, "mostly_in_its_shell": "d", "on_the_replaced_atom_when_undoped_percent": 0.6}}, "TASK, a meta-GGA made for band gaps": {"k_mesh": "4×4×4, shifted off Γ", "spin": "It was run without spin.", "outcome": "Each dopant gives 2 free electrons to the host's conduction band, or 9.0×10²⁰ cm⁻³.", "undoped_gap_eV": 1.99, "gap_change_eV": -0.084, "conduction_edge": {"shift_eV": -0.111, "weight_kept_percent": 98, "on_the_dopant_percent": 6.1}, "valence_edge": {"shift_eV": -0.027, "weight_kept_percent": 99, "on_the_dopant_percent": 0.1}, "free_electrons": {"with_the_dopant": {"fermi_level_above_the_conduction_edge_eV": 0.47, "fermi_level_above_the_valence_edge_eV": 2.375, "optical_mass_in_electron_masses": 0.337, "unscreened_plasma_energy_eV": 1.92}, "undoped_in_a_uniform_background": {"gap_change_eV": -0.027, "fermi_level_above_the_conduction_edge_eV": 0.502, "optical_mass_in_electron_masses": 0.325, "unscreened_plasma_energy_eV": 1.95}, "undoped_with_rigid_bands": {"fermi_level_above_the_conduction_edge_eV": 0.501, "optical_mass_in_electron_masses": 0.326, "unscreened_plasma_energy_eV": 1.95, "states_at_the_fermi_level_per_eV_cm3": 2.9e+21}}, "band_at_the_fermi_surface": {"slope_over_the_undoped_band's": 0.97, "with_only_the_seven_nearest_put_down_to_the_array": 0.96, "with_the_array's_own_slowing": 0.9, "weight_kept_percent": 85, "on_the_dopant_percent": 9.3, "mostly_in_its_shell": "d", "on_the_replaced_atom_when_undoped_percent": 0.6}}, "LAK, a meta-GGA made for gaps and bonding": {"k_mesh": "4×4×4, shifted off Γ", "spin": "It was run without spin.", "outcome": "Each dopant gives 2 free electrons to the host's conduction band, or 9.0×10²⁰ cm⁻³.", "undoped_gap_eV": 2.135, "gap_change_eV": -0.094, "conduction_edge": {"shift_eV": -0.118, "weight_kept_percent": 97, "on_the_dopant_percent": 6.8}, "valence_edge": {"shift_eV": -0.025, "weight_kept_percent": 99, "on_the_dopant_percent": 0.1}, "free_electrons": {"with_the_dopant": {"fermi_level_above_the_conduction_edge_eV": 0.42, "fermi_level_above_the_valence_edge_eV": 2.461, "optical_mass_in_electron_masses": 0.371, "unscreened_plasma_energy_eV": 1.82}, "undoped_in_a_uniform_background": {"gap_change_eV": -0.03, "fermi_level_above_the_conduction_edge_eV": 0.457, "optical_mass_in_electron_masses": 0.356, "unscreened_plasma_energy_eV": 1.86}, "undoped_with_rigid_bands": {"fermi_level_above_the_conduction_edge_eV": 0.455, "optical_mass_in_electron_masses": 0.357, "unscreened_plasma_energy_eV": 1.86, "states_at_the_fermi_level_per_eV_cm3": 3.2e+21}}, "band_at_the_fermi_surface": {"slope_over_the_undoped_band's": 0.96, "with_only_the_seven_nearest_put_down_to_the_array": 0.95, "with_the_array's_own_slowing": 0.87, "weight_kept_percent": 82, "on_the_dopant_percent": 11.0, "mostly_in_its_shell": "d", "on_the_replaced_atom_when_undoped_percent": 0.7}}, "no_result": {"HSE06": "It wasn't run in this cell."}, "agreement": "The methods agree on the number of free carriers. At the undoped lattice the gap narrows in r²SCAN, TASK and LAK. Against the rigid bands', the optical mass changes by no more than 8% in r²SCAN, TASK and LAK."}, "run_times": ["PBEsol relaxation of a doped cell in VASP, 6 runs (64 atoms): 121 to 221 s each on 8 vCPUs (AMD EPYC).", "r²SCAN relaxation of a doped cell in VASP, 4 runs (64 atoms): 495 to 1,919 s each on 16 vCPUs (AMD EPYC, Intel Xeon).", "r²SCAN relaxation of a doped cell in VASP, 4 runs (216 atoms): 1,587 to 9,846 s each on 32 vCPUs (AMD EPYC, Intel Xeon).", "r²SCAN bands of the doped cell in VASP (216 atoms): 1,141 s on 32 vCPUs (AMD EPYC).", "r²SCAN stress of the doped cell in VASP (216 atoms): 1,273 s on 32 vCPUs (AMD EPYC).", "r²SCAN stress of the undoped cell in VASP (216 atoms): 1,620 s on 32 vCPUs (AMD EPYC).", "r²SCAN bands of the undoped cell in VASP (216 atoms): 1,223 s on 32 vCPUs (AMD EPYC).", "r²SCAN bands of the undoped cell with carriers in a uniform background in VASP (216 atoms): 1,385 s on 32 vCPUs (AMD EPYC).", "TASK bands of the doped cell in VASP (216 atoms): 1,050 s on 32 vCPUs (AMD EPYC).", "TASK bands of the undoped cell in VASP (216 atoms): 1,109 s on 32 vCPUs (AMD EPYC).", "TASK bands of the undoped cell with carriers in a uniform background in VASP (216 atoms): 1,512 s on 32 vCPUs (AMD EPYC).", "LAK bands of the doped cell in VASP (216 atoms): 1,068 s on 32 vCPUs (Intel Xeon).", "LAK bands of the undoped cell in VASP (216 atoms): 716 s on 32 vCPUs (AMD EPYC).", "LAK bands of the undoped cell with carriers in a uniform background in VASP (216 atoms): 1,048 s on 32 vCPUs (Intel Xeon)."]}